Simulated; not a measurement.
{"formula": "NaCuZrSe2S", "space_group": "Cmcm", "property": "Bader charges", "method": {"name": "r²SCAN, with Bader's analysis of the density", "program": "our DFT code", "known_error": "In our tests on over 100 crystals, our DFT code's and VASP's mean charges of an element differed by 0.01 e in the median, and by about 0.3 e at most, in perchlorates, where our DFT code's match a calculation with all the electrons."}, "notes": ["A Bader charge is not an oxidation state: in a salt it's usually smaller, and in an alloy it also counts how the atoms share the space.", "Our own script averages the atoms' charges, and gives any maximum of the density on a bond between two like atoms of a non-metal or metalloid to those atoms.", "The remaining notes are on the crystal's structure and ground state.", "r²SCAN puts Cu's and Ag's filled d levels too high, so such a compound's gap is typically 0.6 to 1.1 eV too narrow, and can close."], "values": {"mean_charges_e": {"Na": 0.88, "Cu": 0.37, "Zr": 2.06, "Se": -1.07, "S": -1.17}, "mean_basin_volumes_Å3": {"Na": 10.0, "Cu": 13.0, "Zr": 13.1, "Se": 32.1, "S": 26.1}}, "structure": {"cell": {"a": 3.807, "b": 13.422, "c": 9.898}, "sites": [["Na", "4c", 0, 0.2611, 0.25], ["Cu", "4c", 0, 0.5288, 0.25], ["Zr", "4a", 0, 0, 0], ["Se", "8f", 0, 0.3634, 0.5566], ["S", "4c", 0, 0.9303, 0.25]], "relaxed_in": "r²SCAN", "starting_structure": "a calculated one from the Open Quantum Materials Database"}, "ground_state": {"method": "r²SCAN", "program": "our DFT code", "energy_above_hull_meV_per_atom": 6, "magnetic_order": "none"}, "run_times": {"this_property": ["Our DFT code, r²SCAN single point with Bader charges (12 atoms, 160 k-points): 47 s on 4 vCPUs (Intel Xeon)."]}}